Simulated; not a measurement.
{"formula": "LiHI", "space_group": "Immm", "property": "spin–orbit splittings at the band edges", "method": {"name": "r²SCAN with spin–orbit coupling", "program": "dft", "known_error": "In our tests on 11 semiconductors with no atom heavier than tellurium, r²SCAN's split-off energies were typically 5% under the measured ones (in Carrier and Wei, arXiv:cond-mat/0403409), while its gaps are usually too narrow, and its spin splittings have had only one test against measurement (Sakano et al., arXiv:1205.3005)."}, "notes": ["The bands, and so the gap, were made self-consistent with spin–orbit coupling, with no atom moved.", "The crystal has an inversion, which with time reversal keeps every level twofold, so no band's spins are split.", "Coordinates of k are in the reciprocal axes of the conventional cell.", "The remaining notes are on the crystal's structure and ground state.", "The gap in r²SCAN+rVV10 is typically 20 to 30% too narrow, by our tests.", "With spin–orbit coupling a gap in r²SCAN+rVV10 is usually too narrow, so it needn't be nearer the real one than the gap without."], "values": {"r²SCAN_gap_without_the_coupling_eV": 5.19, "r²SCAN_gap_with_the_coupling_eV": 5.03, "valence_top_at": "near k = (0, 0.17, 0)", "conduction_bottom_at": "near k = (0, 0, 0.46)", "valence_spin_splitting_meV": 0, "valence_spin_splitting_coefficient_α_eV_Å": 0, "conduction_spin_splitting_meV": 0, "conduction_spin_splitting_coefficient_α_eV_Å": 0}, "structure": {"cell": {"a": 4.62, "b": 4.69, "c": 14.399}, "sites": [["Li", "4i", 0, 0, 0.2521], ["H", "4g", 0, 0.4205, 0], ["I", "4j", 0.5, 0, 0.1473]], "relaxed_in": "r²SCAN+rVV10", "starting_structure": "a calculated one from the Alexandria database"}, "ground_state": {"method": "r²SCAN+rVV10", "program": "dft", "energy_above_hull_meV_per_atom": 35, "magnetic_order": "none"}, "notes_on_the_results": {"notes": ["Without the coupling, neither edge is a threefold level that lies clear of the other bands, so no split-off energy is given.", "The remaining notes are on the crystal's structure and ground state.", "The crystal's relaxation began in space group Cm with 6 atoms in the primitive cell, and ended within 0.03 Å of the higher symmetry of space group Immm.", "Another structure of this formula, one from Alexandria in space group C2/m, lies 6 meV per atom below the crystal."]}, "run_times": {"this_property": ["r²SCAN single point, 2 runs (6 atoms): 5 s (64 k-points) and 8 s (243 k-points) on 4 vCPUs (AMD EPYC).", "r²SCAN single point with band energies, 4 runs (6 atoms, 64 k-points): from 4 s (bands at 10 k-points) to 13 s (bands at 150 k-points) on 4 vCPUs (AMD EPYC), summing to 29 s.", "r²SCAN+SOC single point with band energies (6 atoms, 64 k-points, with a search for the band edges over many further k-points): 10 s on 16 vCPUs (Intel Xeon).", "Together these used 5.5 vCPU-minutes."]}}